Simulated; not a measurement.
{"formula": "NaCrSnSe4", "space_group": "Pm", "property": "band gap", "method": {"name": "HSE06, without phonons or spin–orbit coupling, but for the values that name the coupling", "program": "dft", "known_error": "In our tests on 44 magnetic insulators of 3d metals, HSE06 missed the measured gap, mostly an edge of absorption, by 0.7 eV on average, and was usually too wide."}, "notes": ["Whether the gap is direct is judged in the zone of the magnetic cell, which is twice as large as the crystal's primitive cell and folds its bands.", "HSE06 can open a false gap in a magnetic chalcogenide, pnictide or intermetallic compound of V, Cr, Fe, Co or Ni that is really a metal, or make a real gap far too wide: in one of our tests three times the measured one.", "That is with the moments along c, and is only an estimate, since a magnet's band edges may be other states in the two methods.", "The remaining notes are on the crystal's structure and ground state.", "r²SCAN+rVV10 can choose the wrong magnetic order, or give one to a crystal that really has none."], "structure": {"cell": {"a": 6.49, "b": 3.783, "c": 7.525, "beta": 109.3}, "sites": [["Na", "1a", 0, 0, 0], ["Cr", "1a", 0.1416, 0, 0.5118], ["Sn", "1b", 0.6443, 0.5, 0.5034], ["Se", "1a", 0.5442, 0, 0.7172], ["Se", "1a", 0.7451, 0, 0.2921], ["Se", "1b", 0.0679, 0.5, 0.7137], ["Se", "1b", 0.2156, 0.5, 0.3094]], "relaxed_in": "r²SCAN+rVV10", "starting_structure": "a calculated one, made by putting other elements into a structure from the Materials Project or the Crystallography Open Database and relaxing it with the learned potential PET-OMat"}, "values": {"band_gap_eV": 0.99, "gap_type": "indirect", "least_direct_gap_eV": 1.42, "band_gap_with_spin_orbit_eV": 0.98}, "ground_state": {"method": "r²SCAN+rVV10", "program": "dft", "energy_above_hull_meV_per_atom": 8, "band_gap_eV": 0.64, "band_gap_with_spin_orbit_eV": 0.63, "magnetic_order": "antiferromagnetic"}, "notes_on_the_results": {"notes": ["The gap with spin–orbit coupling is HSE06's, less the 0.01 eV that the coupling takes from the gap in r²SCAN+rVV10 on this structure."]}, "run_times": {"this_property": ["HSE06 single point with band energies, 2 runs (14 atoms, 30 k-points, bands at 7 k-points, spin-polarised): 2.0 to 2.3 min each on 16 vCPUs (Intel Xeon).", "PBEsol+U single point, 6 runs (14 atoms, 8 k-points, spin-polarised): 7 to 22 s each on 4 vCPUs (Intel Xeon), summing to 1.7 min.", "PBEsol+U search for the lowest filling of the orbitals (14 atoms, 8 k-points, spin-polarised, light settings): 17 s on 4 vCPUs (Intel Xeon).", "Together these used 77 vCPU-minutes."]}}